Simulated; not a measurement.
{"formula": "Ni2RhSb6", "space_group": "P-31m", "property": "optical response and colour of a metal", "method": {"name": "r²SCAN", "program": "dft", "known_error": "In our tests on 21 metals, its reflectance near 633 nm missed the measured one by 4 percentage points in the median, but by 19 to 28 in copper, TiN and AuAl₂, and in an earlier test by 38 in VN."}, "notes": ["The spectrum is that of independent particles, without local fields or spin–orbit coupling. The free electrons' damping isn't calculated, but taken as 0.1 eV. The transitions between bands are smeared by 0.1 eV, and their lifetimes, which would smooth peaks and dips, are left out.", "A reflectance is a flat surface's at normal incidence, and the colour is that of its mirror reflection in daylight. They and ε are means over polarisations. The film is free-standing and has that mean ε, and the sunlight is AM1.5G. The sphere is far smaller than the wavelength, and a value for a range is a mean over photon energy.", "The lowest plasmon is taken as the first energy at which ε₁ rises through zero with an ε₂ under 2, or under 5 if that zero is sharp. The strongest peak of energy loss can lie far higher. Over 8 eV ε₁ often grazes zero, so the plasmon can be many eV wide, and another zero could have counted. Its energy hasn't been tested against measurement."], "values": {"unscreened_plasma_energy_of_free_electrons_eV": 3.34, "least_unscreened_plasma_energy_over_polarisations_eV": 2.76, "polarisation_of_plasmon_and_onset": "along c", "lowest_plasmon_eV": 16.49, "interband_onset_eV": null, "reflectance_percent": {"450 nm": 66, "550 nm": 67, "633 nm": 64, "650 nm": 63}, "permittivity_at_633_nm": {"ε1": 8.9, "ε2": 47}, "interband_ε2": {"0.5 eV": 27, "0.75 eV": 28, "1 eV": 23, "1.25 eV": 27, "1.5 eV": 36, "2 eV": 47, "3 eV": 19, "5 eV": 6.7}, "colour_CIELAB": {"L*": 85, "a*": -2, "b*": 0, "C*": 2}, "sunlight_absorbed_by_an_opaque_piece_percent": 39, "daylight_through_a_10_nm_film_percent": 9, "width_of_hyperbolic_range_eV": 0.0, "absorption_of_a_small_sphere_in_water_um2_per_um3": {"400 to 700 nm": 8.4, "700 to 1350 nm": 2.5}, "mean_interband_ε2_from_800_to_2500_nm": 27}, "structure": {"cell": {"a": 6.671, "c": 5.028}, "sites": [["Ni", "2c", "1/3", "2/3", 0], ["Rh", "1b", 0, 0, 0.5], ["Sb", "6k", 0.3541, 0, 0.2622]], "relaxed_in": "r²SCAN", "starting_structure": "a calculated one from the Alexandria database"}, "ground_state": {"method": "r²SCAN", "program": "dft", "energy_above_hull_meV_per_atom": 54, "magnetic_order": "none"}, "notes_on_the_results": {"notes": ["The free electrons' plasma energy is 3.34 eV (2.8 across c and 4.3 along c). The plasmon is given for light polarised along c, where the crystal conducts best. That polarisation's ε₁ first rises through zero at 0.79 eV, but with an ε₂ of 19 that is too damped to count as a plasmon. The lowest zero that is sharp, or has little loss, is the plasmon at 16.49 eV.", "Up to 8 eV, the mean ε₂ of the transitions between bands has a local peak of 47 at 2.0 eV. For light polarised along c, the ε₂ of the transitions between bands is already over 1 at 0.3 eV, the lowest energy that is looked at, so no onset is given. A clear window, in which it stays under 1 just above the plasmon, is looked for only where the plasmon lies under 5 eV.", "At 633 nm, depending on the polarisation, it reflects 67% across c and 59% along c, a contrast of 8 points.", "The absorption of a small sphere of it in water has no strong, clear peak between 0.5 and 5 eV, but rises to 78 μm² per μm³ by 5 eV. The sphere's plasmon needs ε₁ near −3.5 and a small ε₂.", "From 0.39 eV to 0.78 eV, ε₁ is negative for one polarisation and positive for another, and that is the widest of several such stretches. But to count as hyperbolic it has to be larger in size than ε₂ in both, and no such range is 0.05 eV wide. Within that stretch it comes nearest at 0.63 eV, where ε is 24 + 34i across c and −17 + 24i along c."]}, "run_times": {"this_property": ["r²SCAN single point with independent-particle optics (9 atoms, 324 k-points, 144 bands, k·p interpolation between the k-points): 92 s on 4 vCPUs (AMD EPYC)."]}}